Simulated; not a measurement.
{"material": "amorphous SiO₂/largely crystalline HfO₂ with an oxide layer of 75% Lu and 25% Ge", "family": "dipole layers between amorphous silica and largely crystalline hafnia", "design": {"dopant": "Ge", "codopant": "Lu", "share": 75}, "added_cations_1e14_per_cm2": {"Ge": 1.81, "Lu": 5.44}, "method": "Learned potentials made this structure. NEP89 quenched the two films, and PET-MAD relaxed them, and then, with every mass set to 25 u, melted the middle of the stack at 5000 K, held it at 3200 K for 4.5 ps, cooled it to 1400 K in 9 ps and then to 100 K, and relaxed it. r²SCAN at 500 eV (PAW, Γ point, dipole correction) then relaxed it for up to 12 steps, towards 0.12 eV/Å. Atoms tagged 0 stayed where the potentials put them, and those tagged 2 moved as one body. The undoped stacks' and crystalline oxides' values were calculated beforehand in the DFT code, with the same PAW files. A threshold shift is the vacuum step of a blank, which is the same stack with a layer of HfO₂, less this stack's.", "check_against_measurements": "This method missed its check: for six elements, differences between mean shifts were 0.32 V off, where 0.25 was allowed and predicting no change gives 0.44. That supports a large change's direction, and not its size. The other quantities are unchecked. No measured shift was compared for Ge. No measured shift was compared for Lu.", "limits": "There is no silicon channel, gate metal or fixed charge, and the layer was put at the interface by hand. The potentials have no explicit long-range electrostatics. PET-MAD's energies favour large dipoles more than r²SCAN's do, so it probably exaggerates differences between layers. The slab's free faces can set its gap. The melt's height is fixed by an assumed volume for each oxide, which the added thickness mostly repeats.", "note": "This is one small glass. Its step scatters from glass to glass by 0.6 to 1.2 V, depending on the layer, so only the mean of many is a prediction. A state's shares are as the DFT code divides it among the atoms, and another division would give other shares.", "zero_of_the_shifts": "The blank only adds HfO₂ to HfO₂, which should shift nothing, yet its vacuum step lies 0.26 ± 0.05 V from that of the stack with no layer, for an unknown cause. So the zero of these shifts is unsure by about that much, and those from the blank were mostly more negative than the measured ones. This layer's mean shift is negative from the blank and positive from the stack with no layer, so the calculation doesn't show which way it moves a threshold.", "threshold_shift_of_all_cells_V": {"mean": -0.256, "standard_error": 0.082, "cells": 127, "mean_from_the_stack_with_no_layer": 0.015}, "r2SCAN": {"vacuum_step_hafnia_less_silica_eV": -0.421, "slab_gap_eV": 3.995, "highest_filled_state_shares": {"Si": 0.0, "O": 0.94, "Hf": 0.04, "Ge": 0.01, "Lu": 0.02}, "lowest_empty_state_shares": {"Si": 0.0, "O": 0.42, "Hf": 0.58, "Ge": 0.0, "Lu": 0.0}, "threshold_shift_V": -1.087, "largest_force_left_eV_per_angstrom": 0.079, "dopants": {"Ge": {"effective_coordination_number": 5.25, "oxygen_bond_angstrom": 1.86, "share_of_its_oxygens_on_Si": 0.1, "share_of_its_oxygens_on_Hf": 0.8}, "Lu": {"effective_coordination_number": 4.83, "oxygen_bond_angstrom": 2.194, "share_of_its_oxygens_on_Si": 0.42, "share_of_its_oxygens_on_Hf": 0.58}}, "Si_O_Si_bridges": 42, "oxygens_on_one_Si": 12, "O_O_bonds": 0}, "structure_from_the_learned_potentials": {"cell_angstrom": [10.5, 10.5, 29.0], "elements": "Si O O O O O O Si O Si O O Si O Si Si O O O O O O O Si O Si Si Si O Si O O Si O Si O O O Si Si O O O O O O Si Si O O O O O O Si Si O O O O O Si Si O O O O Si O Si O Si O Hf Hf O Hf Hf Hf O O Hf Hf O O Hf Hf O Hf O O O O O O O Hf O Hf Hf O O O Hf O O O O O O Hf O O Hf O O O Hf O O O Hf O O O Hf O Hf O O O O O O O Hf Hf O Hf Hf O O O O Ge Lu O O O Lu Ge Lu Lu O Lu Lu O O O O O O O O O", "tags": "000101010101000101100110101010011100000101101001111000110010110010111110122221212221221211212122211112212211221111111222222112211121212112212111111111111111111111111", "positions_angstrom": [[4.192, 7.309, 6.261], [10.113, 2.678, 6.937], [5.676, 0.878, 5.139], [4.588, 4.569, 12.008], [7.445, 2.252, 6.644], [3.846, 10.449, 11.53], [2.158, 2.069, 6.415], [4.951, 9.271, 11.774], [2.629, 6.923, 6.033], [3.03, 2.658, 16.559], [1.363, 6.406, 8.361], [2.455, 5.6, 10.663], [7.486, 5.762, 8.595], [6.693, 7.176, 8.482], [5.198, 10.013, 5.958], [8.692, 0.217, 9.753], [8.448, 8.192, 6.394], [7.753, 5.388, 10.134], [9.008, 7.478, 11.349], [10.499, 6.681, 5.994], [5.989, 3.708, 5.271], [3.811, 3.393, 9.904], [0.984, 7.835, 10.611], [3.377, 1.341, 7.211], [1.937, 0.445, 13.346], [1.363, 6.176, 6.734], [2.905, 1.087, 12.239], [5.959, 2.256, 6.021], [6.213, 10.064, 12.637], [1.162, 3.162, 7.097], [6.44, 9.789, 6.979], [8.722, 5.005, 12.521], [1.166, 6.323, 9.972], [9.904, 10.042, 10.679], [8.837, 1.728, 7.241], [5.156, 6.067, 5.901], [8.263, 9.516, 8.797], [6.666, 4.734, 7.641], [5.213, 7.354, 9.099], [10.128, 8.53, 14.556], [4.788, 8.552, 5.355], [6.197, 2.253, 11.916], [4.834, 5.905, 9.733], [4.737, 2.256, 7.121], [7.491, 0.478, 10.74], [1.644, 3.34, 8.652], [6.424, 5.077, 6.047], [7.091, 0.924, 12.203], [3.832, 2.218, 12.948], [10.035, 2.8, 14.888], [10.463, 9.956, 15.353], [8.926, 6.031, 7.912], [8.643, 1.626, 8.849], [3.774, 10.405, 6.627], [5.111, 3.164, 12.686], [8.954, 5.816, 11.179], [4.245, 7.67, 7.858], [7.83, 5.786, 5.546], [5.207, 8.485, 10.338], [1.404, 4.589, 6.41], [0.154, 8.907, 12.947], [10.23, 8.562, 11.381], [8.938, 6.659, 6.401], [8.978, 0.225, 6.629], [2.362, 1.169, 16.738], [2.813, 1.052, 8.708], [10.374, 5.468, 10.431], [2.551, 2.394, 9.62], [2.029, 1.844, 11.056], [3.902, 4.887, 10.558], [4.5, 8.288, 12.963], [8.029, 9.513, 7.187], [4.562, 2.055, 16.284], [9.417, 1.5, 23.435], [4.17, 9.333, 22.334], [0.671, 7.894, 23.858], [5.918, 1.498, 23.435], [0.107, 5.335, 18.756], [9.417, 6.749, 23.434], [4.032, 8.853, 20.354], [2.419, 8.216, 22.041], [7.667, 9.336, 22.337], [2.419, 6.746, 23.431], [2.589, 9.297, 18.048], [0.665, 5.453, 23.8], [0.668, 4.082, 22.332], [9.573, 8.07, 19.779], [7.663, 5.456, 23.807], [2.669, 2.243, 19.86], [9.067, 6.626, 18.41], [7.67, 2.648, 23.861], [7.408, 8.259, 16.776], [5.919, 2.968, 22.045], [0.75, 7.489, 15.128], [7.67, 7.897, 23.861], [4.168, 7.894, 23.86], [7.667, 4.086, 22.335], [2.745, 3.825, 15.482], [7.433, 9.786, 18.135], [4.205, 10.388, 17.347], [1.526, 6.684, 17.908], [2.419, 2.966, 22.04], [4.166, 2.645, 23.859], [5.588, 7.684, 19.866], [7.664, 0.206, 23.809], [9.406, 0.247, 21.85], [5.963, 4.448, 16.676], [8.57, 8.292, 14.372], [0.671, 2.644, 23.859], [2.414, 0.242, 21.849], [2.328, 7.868, 19.558], [7.562, 8.648, 20.088], [3.934, 6.469, 19.561], [4.674, 4.832, 18.489], [7.774, 2.52, 15.991], [0.599, 6.742, 20.16], [8.65, 4.924, 15.82], [0.669, 9.332, 22.333], [9.417, 8.22, 22.046], [5.914, 0.245, 21.849], [0.665, 0.203, 23.802], [4.168, 4.083, 22.332], [2.415, 5.492, 21.848], [5.898, 2.977, 18.482], [5.513, 9.062, 18.395], [5.919, 6.746, 23.434], [5.912, 5.495, 21.848], [6.139, 1.953, 20.137], [0.904, 1.362, 19.529], [0.761, 9.184, 20.161], [4.169, 0.203, 23.805], [0.528, 3.83, 20.109], [5.92, 8.219, 22.046], [9.014, 3.955, 18.304], [9.406, 5.496, 21.848], [7.435, 6.169, 16.892], [9.444, 2.398, 19.555], [9.418, 2.97, 22.046], [2.419, 1.497, 23.432], [1.867, 5.844, 16.112], [4.168, 5.452, 23.804], [9.438, 9.428, 18.288], [7.741, 0.939, 19.45], [7.678, 3.263, 20.396], [9.502, 3.354, 16.574], [2.869, 8.598, 14.296], [8.325, 1.325, 13.167], [6.29, 6.158, 18.626], [4.362, 9.375, 15.62], [10.39, 0.977, 13.937], [6.24, 2.529, 16.805], [6.508, 8.574, 14.791], [0.712, 0.061, 17.783], [5.887, 3.677, 14.002], [4.697, 5.204, 15.053], [8.137, 3.712, 14.046], [3.076, 6.55, 14.613], [3.72, 5.7, 16.969], [2.976, 3.313, 18.089], [6.294, 6.573, 15.195], [4.193, 1.079, 19.358], [9.877, 1.816, 17.546], [0.522, 4.482, 16.888], [4.209, 3.688, 20.272], [6.307, 0.62, 17.111]]}, "structure_after_r2SCAN": {"cell_angstrom": [10.5, 10.5, 29.0], "elements": "Si O O O O O O Si O Si O O Si O Si Si O O O O O O O Si O Si Si Si O Si O O Si O Si O O O Si Si O O O O O O Si Si O O O O O O Si Si O O O O O Si Si O O O O Si O Si O Si O Hf Hf O Hf Hf Hf O O Hf Hf O O Hf Hf O Hf O O O O O O O Hf O Hf Hf O O O Hf O O O O O O Hf O O Hf O O O Hf O O O Hf O O O Hf O Hf O O O O O O O Hf Hf O Hf Hf O O O O Ge Lu O O O Lu Ge Lu Lu O Lu Lu O O O O O O O O O", "tags": "000101010101000101100110101010011100000101101001111000110010110010111110122221212221221211212122211112212211221111111222222112211121212112212111111111111111111111111", "positions_angstrom": [[4.192, 7.309, 6.261], [10.113, 2.678, 6.937], [5.676, 0.878, 5.139], [4.325, 4.587, 12.057], [7.445, 2.252, 6.644], [3.513, 10.408, 11.382], [2.158, 2.069, 6.415], [4.685, 9.302, 11.644], [2.629, 6.923, 6.033], [2.382, 2.713, 16.257], [1.363, 6.406, 8.361], [2.383, 5.687, 10.646], [7.486, 5.762, 8.595], [6.693, 7.176, 8.482], [5.198, 10.013, 5.958], [8.572, 0.239, 9.77], [8.448, 8.192, 6.394], [7.703, 5.316, 10.106], [8.846, 7.461, 11.235], [10.499, 6.681, 5.994], [5.989, 3.708, 5.271], [3.751, 3.408, 9.935], [0.834, 7.89, 10.552], [3.377, 1.341, 7.211], [1.581, 0.403, 13.178], [1.363, 6.176, 6.734], [2.599, 1.047, 12.132], [5.959, 2.256, 6.021], [5.882, 10.148, 12.493], [1.162, 3.162, 7.097], [6.44, 9.789, 6.979], [8.616, 5.015, 12.493], [1.077, 6.366, 9.96], [9.711, 10.074, 10.783], [8.837, 1.728, 7.241], [5.156, 6.067, 5.901], [8.263, 9.516, 8.797], [6.666, 4.734, 7.641], [5.213, 7.354, 9.099], [9.607, 8.487, 14.452], [4.788, 8.552, 5.355], [5.952, 2.312, 11.829], [4.808, 5.917, 9.764], [4.737, 2.256, 7.121], [7.257, 0.52, 10.604], [1.644, 3.34, 8.652], [6.424, 5.077, 6.047], [6.826, 0.95, 12.071], [3.561, 2.129, 12.853], [9.558, 2.819, 14.764], [10.109, 9.866, 15.251], [8.926, 6.031, 7.912], [8.643, 1.626, 8.849], [3.774, 10.405, 6.627], [4.808, 3.115, 12.644], [8.874, 5.799, 11.154], [4.245, 7.67, 7.858], [7.83, 5.786, 5.546], [5.114, 8.534, 10.258], [1.404, 4.589, 6.41], [-0.034, 8.724, 12.941], [10.054, 8.544, 11.357], [8.938, 6.659, 6.401], [8.978, 0.225, 6.629], [1.661, 1.246, 16.417], [2.813, 1.052, 8.708], [10.312, 5.48, 10.424], [2.514, 2.392, 9.609], [1.808, 1.871, 10.958], [3.798, 4.931, 10.548], [4.2, 8.302, 12.8], [8.029, 9.513, 7.187], [3.911, 2.088, 16.023], [8.743, 1.568, 23.123], [3.496, 9.401, 22.022], [-0.003, 7.962, 23.546], [5.244, 1.566, 23.124], [-0.518, 5.385, 18.513], [8.743, 6.817, 23.122], [3.371, 8.897, 20.05], [1.745, 8.284, 21.73], [6.993, 9.404, 22.025], [1.745, 6.814, 23.119], [1.974, 9.335, 17.753], [-0.009, 5.521, 23.489], [-0.006, 4.15, 22.02], [8.903, 8.12, 19.472], [6.989, 5.524, 23.496], [1.986, 2.353, 19.558], [8.427, 6.656, 18.136], [6.995, 2.716, 23.549], [6.802, 8.292, 16.523], [5.245, 3.036, 21.734], [-0.145, 7.228, 15.099], [6.996, 7.965, 23.55], [3.494, 7.962, 23.548], [6.993, 4.154, 22.023], [2.134, 3.864, 15.152], [6.782, 9.869, 17.852], [3.575, 10.466, 17.07], [0.947, 6.66, 17.674], [1.744, 3.034, 21.728], [3.492, 2.713, 23.548], [4.933, 7.75, 19.565], [6.99, 0.274, 23.498], [8.732, 0.314, 21.538], [5.343, 4.518, 16.398], [8.062, 8.585, 14.073], [-0.003, 2.712, 23.547], [1.74, 0.31, 21.537], [1.686, 7.892, 19.26], [6.902, 8.703, 19.792], [3.302, 6.52, 19.246], [4.053, 4.895, 18.169], [7.227, 2.539, 15.795], [-0.061, 6.811, 19.891], [8.069, 4.941, 15.624], [-0.005, 9.4, 22.021], [8.743, 8.288, 21.734], [5.24, 0.313, 21.538], [-0.009, 0.271, 23.491], [3.494, 4.151, 22.021], [1.741, 5.56, 21.536], [5.258, 3.023, 18.163], [4.872, 9.149, 18.103], [5.245, 6.814, 23.122], [5.238, 5.563, 21.536], [5.443, 2.036, 19.832], [0.255, 1.428, 19.316], [0.102, 9.252, 19.805], [3.495, 0.271, 23.493], [-0.077, 3.885, 19.846], [5.245, 8.287, 21.734], [8.386, 3.992, 18.098], [8.732, 5.564, 21.537], [6.838, 6.2, 16.645], [8.768, 2.423, 19.336], [8.744, 3.038, 21.734], [1.744, 1.564, 23.121], [1.233, 5.837, 15.849], [3.494, 5.52, 23.492], [8.771, 9.471, 17.988], [7.05, 0.998, 19.172], [7.0, 3.321, 20.106], [8.918, 3.365, 16.418], [2.4, 8.669, 13.941], [8.049, 1.325, 13.036], [5.661, 6.223, 18.345], [3.783, 9.449, 15.339], [10.055, 0.991, 13.936], [5.62, 2.601, 16.477], [5.964, 8.648, 14.582], [0.098, 0.052, 17.626], [5.481, 3.604, 13.999], [4.119, 5.312, 14.728], [7.738, 3.706, 13.877], [2.402, 6.636, 14.314], [3.142, 5.769, 16.624], [2.339, 3.394, 17.772], [5.765, 6.62, 14.879], [3.508, 1.159, 19.037], [9.238, 1.814, 17.36], [-0.064, 4.462, 16.696], [3.574, 3.74, 19.969], [5.69, 0.667, 16.758]]}, "run_times": ["melt and quench of 2 cells with the learned potential PET-MAD, 64 runs (165 atoms): 2,014 to 6,081 s each on 4 vCPUs (AMD EPYC, Intel Xeon).", "r²SCAN relaxation, 128 runs (165 atoms): 111 to 1,196 s each on 16 vCPUs (AMD EPYC, Intel Xeon).", "HSE06 single point, 4 runs (165 atoms): 721 to 975 s each on 16 vCPUs (AMD EPYC, Intel Xeon)."]}